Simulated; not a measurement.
{"material": "monolayer GeSe on Pd(110)", "family": "contacts to monolayer semiconductors", "design": {"channel": "GeSe", "contact": "Pd", "face": "(110)"}, "system": "monolayer GeSe on Pd(110)", "channel": "GeSe", "contact": "Pd", "contact_structure": "fcc", "contact_face": "(110)", "method": "One unstrained sheet on a slab of the contact, relaxed in r²SCAN+rVV10 by our DFT code, with 0.1 eV of Gaussian smearing, from a structure that the learned potential PET-MAD had chosen and relaxed. The Fermi level and the electrostatic potential are from r²SCAN+rVV10 single points in our DFT code. The work of separation is from r²SCAN+rVV10 single points on the whole and its two parts, in our DFT code. The free sheet's HSE06 band edges, from our DFT code, with corrections for spin–orbit coupling and the k-mesh from r²SCAN+rVV10 in VASP 6.6.1 (our patched build), are placed by the electrostatic potential at the sheet's innermost atoms. The values are the cells' weighted mean. The sheet can shift the work function even of this contact's underside, so that is taken from a single point on each bare slab, with the contact's atoms left in place, in r²SCAN+rVV10 in our DFT code. The change in the vacuum level is counted from that bare underside too, so it includes any change that the sheet makes by moving the contact's top atoms.", "check_against_measurements": {"summary": "Against published spectra of 18 monolayers on clean conductors (such as those of Bruix et al.), hole barriers were 0.20 eV off (root mean square, and 0.64 at worst), and the change from one channel to another 0.13 eV off, while three monolayer transistors' electron barriers (Xing et al. and Liu et al.) were 0.16 to 0.63 eV under the calculated ones. The change from one contact to another is much less sure: in those spectra it was 0.23 eV off, no better than predicting no change (0.20), and in devices, mostly of thicker flakes that were calculated as one sheet, it was 0.34 eV off against 0.42, a gain that rests on one laboratory's series, with only 5 of 14 large calculated changes measured at half their size or more. One more measured contact gave no result, as its relaxation didn't settle. A later comparison, with one spectrum each of MoSSe, WSSe, PtTe₂, phosphorene, arsenene and PbI₂ (such as that of Sakano et al.), was worse: their hole barriers were 0.38 eV off (0.73 for phosphorene), and a change of channel 0.41 eV, against 0.73 for predicting none. Beyond those, only the dichalcogenides of Mo and W, PtSe₂, InSe and GaSe were compared. The other properties, the metallic compounds and most of the other contacts weren't.", "properties": {"electron barrier": {"bar": "missed, with an error of 0.23 eV in a change of contact in spectra, against 0.20 for predicting no change, though it met the bar in devices and, over all the spectra, for a change of channel", "least_change_taken_as_resolved": "0.45 eV"}, "hole barrier": {"bar": "missed, with an error of 0.23 eV in a change of contact in spectra, against 0.20 for predicting no change, though it met the bar in devices and, over all the spectra, for a change of channel", "least_change_taken_as_resolved": "0.45 eV"}}, "failed": {"a barrier's change between two contacts, against spectra": "an error in a change of 0.23 eV, against a bar of 0.40 and 0.20 for predicting no change, though it beat that against devices"}}, "limits": "This is an ideal, clean and static contact to an undoped sheet, unlike a metal that is evaporated straight onto one. The free sheet's edges are moved rigidly, which leaves out the contact's screening of the gap and the mixing of their states. Barriers read from transistors can be far lower. Only pure Fe, Co and Ni have spin, and no charge density wave is looked for, though a contact's free top layer can relax into one. A thin slab's work function and the change in its vacuum level swing with its thickness, and the sheet can settle differently on each slab. Here the two slabs' changes are 0.00 eV apart (0.1% of the work function).", "caution": "Some of these results are doubtful; see the notes after them.", "definitions": "The electron barrier is the sheet's conduction edge less the Fermi level, and the hole barrier the Fermi level less its valence edge. The spacing is between the two facing planes of atoms. Each element of the sheet's lower face counts as a plane of its own, and the spacing is to the mean height of whichever lies lower. The work of separation parts the two without letting either relax.", "free_sheet": {"structure": "puckered", "lattice_A": [3.768, 4.628], "ionisation_energy_eV": 5.114, "electron_affinity_eV": 3.244}, "values": {"electron_barrier_eV": 1.355, "hole_barrier_eV": 0.515, "work_function_of_slab_underside_eV": 4.936, "vacuum_level_change_on_adding_sheet_eV": -0.032, "rigid_work_of_separation_J_per_m2": 4.095, "spacing_between_outer_planes_A": 0.962}, "cells": [{"contact_thickness": "6 planes", "contact_strains": [0.0097, -0.0311], "area_A2": 52.32, "weight": 0.5, "values": {"electron_barrier_eV": 1.352, "hole_barrier_eV": 0.519, "work_function_of_slab_underside_eV": 4.933, "vacuum_level_change_on_adding_sheet_eV": -0.034, "rigid_work_of_separation_J_per_m2": 4.085, "spacing_between_outer_planes_A": 0.975}, "largest_force_eV_per_A": 0.031, "structure_from_learned_potential": {"cell_A": [[3.768, 0.0, 0.0], [0.0, 13.884, 0.0], [0.0, 0.0, 26.414]], "symbols": ["Ge", "Ge", "Se", "Se", "Ge", "Ge", "Se", "Se", "Ge", "Ge", "Se", "Se", "Pd", "Pd", "Pd", "Pd", "Pd", "Pd", "Pd", "Pd", "Pd", "Pd", "Pd", "Pd", "Pd", "Pd", "Pd", "Pd", "Pd", "Pd", "Pd", "Pd", "Pd", "Pd", "Pd", "Pd", "Pd", "Pd", "Pd", "Pd", "Pd", "Pd"], "positions_A": [[1.862, 1.137, 15.173], [3.842, 1.125, 19.381], [1.969, -0.498, 19.414], [3.716, 1.832, 16.858], [1.878, 4.397, 15.094], [3.698, 6.088, 18.222], [1.835, 4.473, 17.701], [4.406, 6.959, 15.991], [1.897, 9.758, 15.03], [3.852, 11.232, 18.165], [1.996, 9.588, 17.516], [4.518, 12.352, 16.012], [-0.04, -0.066, 14.069], [0.021, 2.81, 14.27], [-0.028, 5.587, 14.092], [-0.025, 8.355, 14.114], [-0.008, 11.09, 14.082], [1.875, 12.489, 12.589], [1.89, 1.404, 12.65], [1.895, 4.153, 12.597], [1.875, 6.948, 12.601], [1.901, 9.713, 12.542], [3.768, 11.107, 11.203], [3.768, 0.0, 11.203], [3.768, 2.777, 11.203], [3.768, 5.553, 11.203], [3.768, 8.33, 11.203], [1.884, 9.718, 9.771], [1.884, 12.495, 9.771], [1.884, 1.388, 9.771], [1.884, 4.165, 9.771], [1.884, 6.942, 9.771], [3.768, 8.33, 8.328], [3.768, 11.107, 8.328], [3.768, 0.0, 8.328], [3.768, 2.777, 8.328], [3.768, 5.553, 8.328], [1.884, 6.942, 7.0], [1.884, 9.718, 7.0], [1.884, 12.495, 7.0], [1.884, 1.388, 7.0], [1.884, 4.165, 7.0]]}, "structure_after_dft": {"cell_A": [[3.768, 0.0, 0.0], [0.0, 13.884, 0.0], [0.0, 0.0, 26.414]], "symbols": ["Ge", "Ge", "Se", "Se", "Ge", "Ge", "Se", "Se", "Ge", "Ge", "Se", "Se", "Pd", "Pd", "Pd", "Pd", "Pd", "Pd", "Pd", "Pd", "Pd", "Pd", "Pd", "Pd", "Pd", "Pd", "Pd", "Pd", "Pd", "Pd", "Pd", "Pd", "Pd", "Pd", "Pd", "Pd", "Pd", "Pd", "Pd", "Pd", "Pd", "Pd"], "positions_A": [[1.868, 1.135, 15.154], [3.772, 1.127, 19.337], [1.888, -0.473, 19.469], [3.71, 1.857, 16.826], [1.884, 4.388, 15.08], [3.694, 6.079, 18.174], [1.855, 4.438, 17.694], [4.46, 6.962, 15.961], [1.88, 9.757, 15.033], [3.841, 11.241, 18.134], [1.976, 9.584, 17.545], [4.551, 12.342, 15.989], [-0.038, -0.061, 14.057], [0.034, 2.822, 14.252], [-0.024, 5.58, 14.078], [-0.039, 8.36, 14.112], [-0.024, 11.085, 14.069], [1.875, 12.489, 12.575], [1.89, 1.405, 12.628], [1.897, 4.154, 12.574], [1.873, 6.95, 12.593], [1.896, 9.71, 12.532], [3.768, 11.107, 11.187], [3.768, 0.0, 11.187], [3.768, 2.777, 11.187], [3.768, 5.553, 11.187], [3.768, 8.33, 11.187], [1.884, 9.718, 9.78], [1.884, 12.495, 9.78], [1.884, 1.388, 9.78], [1.884, 4.165, 9.78], [1.884, 6.942, 9.78], [3.768, 8.33, 8.352], [3.768, 11.107, 8.352], [3.768, 0.0, 8.352], [3.768, 2.777, 8.352], [3.768, 5.553, 8.352], [1.884, 6.942, 7.041], [1.884, 9.718, 7.041], [1.884, 12.495, 7.041], [1.884, 1.388, 7.041], [1.884, 4.165, 7.041]]}}, {"contact_thickness": "7 planes", "contact_strains": [0.0097, -0.0311], "area_A2": 52.32, "weight": 0.5, "values": {"electron_barrier_eV": 1.358, "hole_barrier_eV": 0.512, "work_function_of_slab_underside_eV": 4.938, "vacuum_level_change_on_adding_sheet_eV": -0.029, "rigid_work_of_separation_J_per_m2": 4.104, "spacing_between_outer_planes_A": 0.948}, "largest_force_eV_per_A": 0.019, "structure_from_learned_potential": {"cell_A": [[3.768, 0.0, 0.0], [0.0, 13.884, 0.0], [0.0, 0.0, 27.833]], "symbols": ["Ge", "Ge", "Se", "Se", "Ge", "Ge", "Se", "Se", "Ge", "Ge", "Se", "Se", "Pd", "Pd", "Pd", "Pd", "Pd", "Pd", "Pd", "Pd", "Pd", "Pd", "Pd", "Pd", "Pd", "Pd", "Pd", "Pd", "Pd", "Pd", "Pd", "Pd", "Pd", "Pd", "Pd", "Pd", "Pd", "Pd", "Pd", "Pd", "Pd", "Pd", "Pd", "Pd", "Pd", "Pd", "Pd"], "positions_A": [[1.864, 1.136, 16.58], [3.831, 1.136, 20.794], [1.958, -0.486, 20.833], [3.715, 1.828, 18.264], [1.877, 4.393, 16.504], [3.708, 6.08, 19.632], [1.843, 4.465, 19.11], [4.407, 6.957, 17.402], [1.894, 9.761, 16.443], [3.854, 11.235, 19.576], [1.995, 9.589, 18.931], [4.525, 12.35, 17.42], [-0.038, -0.068, 15.476], [0.018, 2.809, 15.675], [-0.029, 5.585, 15.503], [-0.028, 8.357, 15.526], [-0.01, 11.09, 15.49], [1.875, 12.489, 14.002], [1.89, 1.404, 14.06], [1.895, 4.153, 14.009], [1.874, 6.949, 14.018], [1.901, 9.712, 13.956], [3.768, 11.107, 12.604], [3.768, 0.0, 12.604], [3.768, 2.777, 12.604], [3.768, 5.553, 12.604], [3.768, 8.33, 12.604], [1.884, 9.718, 11.193], [1.884, 12.495, 11.193], [1.884, 1.388, 11.193], [1.884, 4.165, 11.193], [1.884, 6.942, 11.193], [3.768, 8.33, 9.77], [3.768, 11.107, 9.77], [3.768, 0.0, 9.77], [3.768, 2.777, 9.77], [3.768, 5.553, 9.77], [1.884, 6.942, 8.326], [1.884, 9.718, 8.326], [1.884, 12.495, 8.326], [1.884, 1.388, 8.326], [1.884, 4.165, 8.326], [3.768, 5.553, 7.0], [3.768, 8.33, 7.0], [3.768, 11.107, 7.0], [3.768, 13.884, 7.0], [3.768, 2.777, 7.0]]}, "structure_after_dft": {"cell_A": [[3.768, 0.0, 0.0], [0.0, 13.884, 0.0], [0.0, 0.0, 27.833]], "symbols": ["Ge", "Ge", "Se", "Se", "Ge", "Ge", "Se", "Se", "Ge", "Ge", "Se", "Se", "Pd", "Pd", "Pd", "Pd", "Pd", "Pd", "Pd", "Pd", "Pd", "Pd", "Pd", "Pd", "Pd", "Pd", "Pd", "Pd", "Pd", "Pd", "Pd", "Pd", "Pd", "Pd", "Pd", "Pd", "Pd", "Pd", "Pd", "Pd", "Pd", "Pd", "Pd", "Pd", "Pd", "Pd", "Pd"], "positions_A": [[1.864, 1.142, 16.527], [3.775, 1.149, 20.727], [1.896, -0.444, 20.872], [3.702, 1.854, 18.206], [1.88, 4.398, 16.481], [3.698, 6.029, 19.599], [1.861, 4.394, 19.106], [4.45, 6.948, 17.401], [1.868, 9.761, 16.449], [3.83, 11.236, 19.558], [1.982, 9.585, 18.971], [4.547, 12.33, 17.417], [-0.038, -0.068, 15.48], [0.033, 2.829, 15.658], [-0.027, 5.59, 15.498], [-0.045, 8.363, 15.558], [-0.036, 11.082, 15.494], [1.872, 12.485, 13.982], [1.891, 1.405, 14.026], [1.897, 4.16, 13.982], [1.871, 6.956, 14.006], [1.894, 9.707, 13.948], [3.768, 11.107, 12.593], [3.768, 0.0, 12.593], [3.768, 2.777, 12.593], [3.768, 5.553, 12.593], [3.768, 8.33, 12.593], [1.884, 9.718, 11.183], [1.884, 12.495, 11.183], [1.884, 1.388, 11.183], [1.884, 4.165, 11.183], [1.884, 6.942, 11.183], [3.768, 8.33, 9.782], [3.768, 11.107, 9.782], [3.768, 0.0, 9.782], [3.768, 2.777, 9.782], [3.768, 5.553, 9.782], [1.884, 6.942, 8.351], [1.884, 9.718, 8.351], [1.884, 12.495, 8.351], [1.884, 1.388, 8.351], [1.884, 4.165, 8.351], [3.768, 5.553, 7.039], [3.768, 8.33, 7.039], [3.768, 11.107, 7.039], [3.768, 13.884, 7.039], [3.768, 2.777, 7.039]]}}], "notes_on_the_results": {"notes": ["in the first cell, the atoms of the sheet's two lowest planes lie from 0.92 to 2.71 Å over the contact's top plane, and the barriers are means over places that differ by up to 0.24 eV", "in the second cell, the atoms of the sheet's two lowest planes lie from 0.91 to 2.67 Å over the contact's top plane, and the barriers are means over places that differ by up to 0.21 eV", "a bond in the sheet has changed by over 10%, so the barriers only say where the free sheet's edges would lie"]}, "run_times": ["starting structure from the learned potential PET-MAD, 2 runs (42 to 47 atoms): 91 to 131 s each on 16 vCPUs (AMD EPYC).", "r²SCAN+rVV10 relaxation in our DFT code, 2 runs (42 to 47 atoms): 141 to 389 s each on 16 vCPUs (AMD EPYC, Intel Xeon).", "r²SCAN+rVV10 single point in our DFT code, 2 runs (42 to 47 atoms): 113 to 261 s each on 16 vCPUs (AMD EPYC, Intel Xeon).", "r²SCAN+rVV10 single points on the whole and its two parts in our DFT code, 2 runs (42 to 47 atoms): 180 to 326 s each on 16 vCPUs (AMD EPYC).", "single point in r²SCAN+rVV10, in our DFT code, 2 runs (30 to 35 atoms): 128 to 153 s each on 8 vCPUs (Intel Xeon)."]}